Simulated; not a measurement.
{"formula": "SnBiAs2", "space_group": "R-3m", "property": "Mössbauer parameters", "of": {"nucleus": "119Sn"}, "method": {"name": "r²SCAN+rVV10", "program": "dft", "known_error": "In our tests its isomer shifts missed 27 measured ones by 0.12 mm/s on average, and its splittings were typically a quarter off, and too large for tin(II)."}, "notes": ["The parameters are for atoms at rest. Velocities are for the γ ray of 23.87 keV. The splitting has the sign of eQVzz, for the excited level's tabulated quadrupole moment Q of −132 mb (Stone, IAEA, INDC(NDS)-0833, 2021).", "The isomer shift is against CaSnO₃ or SnO₂, from the density at the nucleus by a straight line that is fitted to the measured shifts of 27 sites. How well it ranks similar crystals hasn't been tested.", "Spin–orbit coupling is left out, which can move the gradients at and beside Sn and Bi. In our tests it moved some heavy elements' by next to nothing, and Bi's in Bi₂Se₃ by over half."], "values": {"sites": {"Sn": {"isomer_shift_mm_per_s": 2.49, "quadrupole_splitting_mm_per_s": -0.06, "Vzz_1e21_V_per_m2": 0.78, "asymmetry": 0, "Vzz_axis": "along c"}}}, "structure": {"cell": {"a": 4.123, "c": 20.323}, "sites": [["Sn", "3a", 0, 0, 0], ["Bi", "3b", 0, 0, 0.5], ["As", "6c", 0, 0, 0.2545]], "relaxed_in": "r²SCAN+rVV10", "starting_structure": "a calculated one from the Alexandria database"}, "ground_state": {"method": "r²SCAN+rVV10", "program": "dft", "energy_above_hull_meV_per_atom": 41, "magnetic_order": "none"}, "notes_on_the_results": {"notes": ["At Sn, a coarser mesh of k-points changes the quadrupole splitting by 0.01 mm/s.", "By Löwdin's projections, Sn's valence shell holds 1.55 s and 2.12 p electrons, of which the p orbital along the axis of Vzz holds 0.71 electrons, and the two across it 0.71 each on average. These counts move charge from anions to cations, so they compare only between sites with like neighbours, and to about 0.03 electron. In our tests an imbalance of under 0.2 electron followed the gradient poorly. In a few test crystals an s electron was worth about +3.6 mm/s of shift, and a p electron −0.4.", "The remaining notes are on the crystal's structure and ground state.", "Spin–orbit coupling takes the ground state's density of states at the Fermi level from 0.43 to 0.53 per eV per atom."]}, "run_times": {"this_property": ["r²SCAN+rVV10 single point with electric field gradients, 2 runs (4 atoms): 9 s (4,000 k-points) and 22 s (10,976 k-points) on 16 vCPUs (AMD EPYC).", "r²SCAN+rVV10 single point (4 atoms, 2,048 k-points): 20 s on 4 vCPUs (AMD EPYC).", "Together these used 9.6 vCPU-minutes."]}}